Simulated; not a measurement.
{"formula": "Bi2In3S7", "space_group": "Cmc2_1", "property": "band gap", "method": {"name": "HSE06, without phonons or spin–orbit coupling", "program": "dft", "known_error": "In our tests HSE06 closed several narrow gaps, of up to 0.3 eV, and an optical one of 0.75 eV. A zero can also be false where the real crystal has a lower symmetry."}, "notes": ["The calculation keeps the crystal's symmetry, so it could miss a gap that needs orbitals or charges to order, or atoms to pair."], "structure": {"cell": {"a": 24.156, "b": 6.8, "c": 7.163}, "sites": [["Bi", "8b", 0.1071, 0.2455, 0], ["In", "4a", 0, 0.2125, 0.4785], ["In", "8b", 0.1979, 0.2468, 0.4298], ["S", "4a", 0, 0.1252, 0.8241], ["S", "8b", 0.0865, 0.3797, 0.3722], ["S", "8b", 0.1591, 0.0526, 0.7179], ["S", "8b", 0.2094, 0.3998, 0.0768]], "relaxed_in": "r²SCAN+rVV10", "starting_structure": "a calculated one from the Alexandria database"}, "values": {"band_gap_eV": 0.0, "band_gap_with_spin_orbit_eV": null}, "ground_state": {"method": "r²SCAN+rVV10", "program": "dft", "energy_above_hull_meV_per_atom": 125, "band_gap_eV": 0.0, "band_gap_with_spin_orbit_eV": 0.0, "magnetic_order": "none"}, "notes_on_the_results": {"notes": ["HSE06 with spin–orbit coupling gave no result.", "The remaining notes are on the crystal's structure and ground state.", "The ground state's Fermi level lies about 0.8 eV above a gap of about 1.0 eV, with 2 electrons between them for every 24 atoms."]}, "run_times": {"this_property": ["HSE06 single point with band energies (24 atoms, 36 k-points, bands at 10 k-points): 9.5 min on 32 vCPUs (AMD EPYC).", "r²SCAN+SOC single point with band energies (24 atoms, 75 k-points, with a search for the band edges): 61 min on 16 vCPUs (AMD EPYC).", "HSE06+SOC single point with band energies, unfinished (24 atoms, 36 k-points, bands at 4 k-points): 10 h on 32 vCPUs (Intel Xeon).", "Together these used 341 vCPU-hours."]}}